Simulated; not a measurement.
{"formula": "K3SmAs2S8", "space_group": "C2/c", "property": "a U for most anions' p and metals' d shells, and the gap", "method": {"name": "ACBN0, starting from the crystal as relaxed in r²SCAN+rVV10", "program": "Octopus 16.4; Quantum ESPRESSO 7.5", "run_in": "PBEsol+U by ACBN0", "as_run": ["Octopus calculated a U, less its J, for each shell below, from its own orbitals and occupations by ACBN0, self-consistently in PBEsol, without spin or spin–orbit coupling and with no atom moved."], "by_quantity": ["band gap: PBEsol with ACBN0's U's"], "in_general": "ACBN0 gives most anions' p shells and most metals' filled or filling d shells a U, from their Hartree–Fock energy, self-consistently in PBEsol without spin–orbit coupling. Its orbitals aren't orthogonalised, which can change gaps by 1 eV. A magnet starts from its ground state's order, and its orbitals' states aren't searched. On 67 crystals, four magnetic, our tests missed measured gaps by 0.5 eV on average, and by up to 2.4. Octopus calculates the U's and the bands, and Quantum ESPRESSO checks the gap with the same U's. Our own scripts read the gaps from them.", "caveats": ["Our PAW files hold the 4f electrons of Sm in the core, as those of a trivalent ion, so its 4f moments and levels are left out unless a method treats that shell by name."]}, "notes": ["Octopus calculated a U, less its J, for each shell below, from its own orbitals and occupations by ACBN0, self-consistently in PBEsol, without spin or spin–orbit coupling and with no atom moved.", "The band edges were sought on the k-mesh, and at the ground state's own edges and nearest valleys.", "The 4f electrons of Sm are held in the core, so their levels are left out of the gap.", "The pseudopotential of Sm was made with PBE."], "values": {"band_gap_by_ACBN0_in_eV": 2.45, "mean_U_of_the_most_electronegative_anion's_p_shell_by_ACBN0_in_eV": 4.5}, "structure": {"cell": {"a": 10.365, "b": 18.595, "c": 8.753, "beta": 116.46}, "sites": [["K", "4a", 0, 0, 0], ["K", "4e", 0, 0.2362, 0.25], ["K", "4e", 0, 0.4957, 0.25], ["Sm", "4e", 0, 0.7435, 0.25], ["As", "8f", 0.219, 0.3785, 0.1047], ["S", "8f", 0.0118, 0.3576, 0.5161], ["S", "8f", 0.1833, 0.1755, 0.6488], ["S", "8f", 0.2005, 0.1714, 0.0618], ["S", "8f", 0.2456, 0.0085, 0.872]], "relaxed_in": "r²SCAN+rVV10", "starting_structure": "a measured one from the Crystallography Open Database"}, "notes_on_the_results": {"notes": ["Hubbard U: As 4p 0.48, S1 3p 4.49, S2 3p 4.52, S3 3p 4.54 and S4 3p 4.41 eV. No other shell gets one. A state counts towards a U by its share on that shell, so the U is smaller, often by half, where the shell's band mixes with another.", "Band gap: those U's give 2.45 eV (Quantum ESPRESSO, which checks it, gives 2.47 eV). It is indirect, and the least direct one is 2.58 eV. In plain PBEsol, on the same structure, the gap is 1.63 eV."]}, "run_times": {"this_calculation": ["Octopus, PBEsol ACBN0 self-consistent DFT+U ground state with a second run without U (28 atoms, 2×2×2 k-mesh, 64×52×60 real-space grid): 4.4 h on 32 vCPUs (Intel Xeon)."]}}